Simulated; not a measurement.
{"material": "amorphous SiO₂/largely crystalline HfO₂ with an oxide layer of Ce, at 3.6×10¹⁴ cations/cm²", "family": "thinner and thicker dipole layers between amorphous silica and largely crystalline hafnia", "design": {"dopant": "Ce", "codopant": null, "share": 50, "cations": 4}, "added_cations_1e14_per_cm2": {"Ce": 3.63}, "method": "Learned potentials made this structure. NEP89 quenched the two films, and PET-MAD relaxed them, and then, with every mass set to 25 u, melted the middle of the stack at 5000 K, held it at 3200 K for 4.5 ps, cooled it to 1400 K in 9 ps and then to 100 K, and relaxed it. r²SCAN at 500 eV (PAW, Γ point, dipole correction) then relaxed it for up to 12 steps, towards 0.12 eV/Å. Atoms tagged 0 stayed where the potentials put them, and those tagged 2 moved as one body. The undoped stacks' and crystalline oxides' values were calculated beforehand in the DFT code, with the same PAW files. A threshold shift is the vacuum step of a blank, which is the same stack with a layer of HfO₂, less this stack's. The blank's layer has as many cations as this one. What HSE06 adds to the blank is taken from a blank with eight. No cell was tested for whether bonds still join the silica to the hafnia.", "check_against_measurements": "At this dose the method failed its check. With La, Al and Y, mean shifts from the blank were 0.165 V off, where predicting no shift gives 0.166, though the three came out in the measured order. From the stack with no layer, which wasn't the check's zero, they were 0.05 V off. The measured values were interpolated or scaled from other doses, and the other elements and quantities are unchecked at this one. No measured shift was compared for Ce.", "limits": "There is no silicon channel, gate metal or fixed charge, and the layer was put at the interface by hand. The potentials have no explicit long-range electrostatics. PET-MAD's energies favour large dipoles more than r²SCAN's do, so it probably exaggerates differences between layers. The slab's free faces can set its gap. The melt's height is fixed by an assumed volume for each oxide, which the added thickness mostly repeats.", "note": "This is one small glass. Its step scatters from glass to glass by 0.6 to 1.2 V, depending on the layer, so only the mean of many is a prediction. A state's shares are as the DFT code divides it among the atoms, and another division would give other shares.", "zero_of_the_shifts": "The blank only adds HfO₂ to HfO₂, which should shift nothing, yet its vacuum step lies 0.21 ± 0.05 V from that of the stack with no layer, for an unknown cause. So the zero of these shifts is unsure by about that much, and those from the blank were mostly more negative than the measured ones.", "threshold_shift_of_all_cells_V": {"mean": -0.343, "standard_error": 0.061, "cells": 125, "mean_from_the_stack_with_no_layer": -0.133}, "r2SCAN": {"vacuum_step_hafnia_less_silica_eV": -1.218, "slab_gap_eV": 1.795, "highest_filled_state_shares": {"Si": 0.0, "O": 0.95, "Hf": 0.04, "Ce": 0.0}, "lowest_empty_state_shares": {"Si": 0.0, "O": 0.04, "Hf": 0.0, "Ce": 0.96}, "threshold_shift_V": -0.327, "largest_force_left_eV_per_angstrom": 0.076, "dopants": {"Ce": {"effective_coordination_number": 5.1, "oxygen_bond_angstrom": 2.233, "share_of_its_oxygens_on_Si": 0.61, "share_of_its_oxygens_on_Hf": 0.57}}, "Si_O_Si_bridges": 42, "oxygens_on_one_Si": 12, "O_O_bonds": 0}, "structure_from_the_learned_potentials": {"cell_angstrom": [10.5, 10.5, 28.0], "elements": "Si O Si Si Si O O O O Si O O Si O O O O O Si O O Si O O Si Si O Si O Si O O O O Si O O Si O Si O O O Si Si O Si Si Si O Si O O O Si O O O O O O O O Si O O O O O Si O O O Hf Hf Hf Hf Hf Hf O Hf O Hf O O O O O Hf Hf O O O O Hf O O O Hf O O O O O Hf O O O O Hf Hf Hf Hf O O O O O O O O Hf O Hf O O O Hf O O O O Hf O O O O Hf O Hf O O Hf O O Ce O O Ce O O Ce Ce O O O", "tags": "111101100011101111100011001001100010010001111001001111000110010000110111121221211111212122211222211112121211212212112211112112211122112222221222111111111111", "positions_angstrom": [[9.865, 7.919, 11.882], [7.151, 0.153, 12.021], [5.554, 10.224, 12.299], [2.724, 7.958, 9.358], [8.864, 7.868, 6.478], [2.408, 2.516, 14.292], [1.081, 4.056, 12.257], [5.533, 2.681, 6.815], [7.373, 4.471, 6.175], [2.384, 2.802, 9.03], [3.326, 7.296, 13.265], [9.414, 4.184, 10.419], [5.152, 4.626, 12.018], [10.433, 10.126, 8.706], [3.271, 9.459, 9.225], [8.624, 0.824, 9.971], [9.764, 7.437, 10.309], [3.285, 1.671, 9.783], [8.311, 7.476, 9.54], [9.747, 3.645, 5.526], [7.304, 3.575, 8.619], [9.928, 2.061, 5.906], [6.404, 3.667, 12.405], [5.111, 0.64, 13.533], [4.35, 5.27, 8.935], [6.373, 3.944, 7.325], [9.465, 9.499, 11.803], [0.784, 9.171, 7.694], [3.167, 4.187, 8.816], [2.27, 3.89, 13.379], [2.384, 7.773, 10.898], [6.188, 0.344, 5.796], [8.029, 0.079, 7.642], [1.421, 7.861, 8.379], [0.06, 3.307, 11.2], [2.064, 2.247, 7.567], [4.922, 0.519, 8.149], [9.963, 10.35, 15.339], [10.311, 8.581, 6.557], [8.949, 4.845, 6.308], [3.718, 6.763, 9.014], [0.802, 7.956, 12.712], [9.12, 6.91, 12.866], [8.486, 4.603, 9.186], [4.105, 0.304, 9.518], [1.906, 10.106, 7.01], [2.13, 1.106, 6.434], [8.222, 10.064, 10.941], [5.07, 1.144, 6.649], [5.334, 5.141, 7.666], [4.93, 7.395, 13.505], [5.509, 8.636, 12.632], [4.967, 0.031, 10.832], [7.718, 5.972, 9.658], [7.746, 10.481, 6.036], [3.649, 1.097, 5.85], [9.071, 6.394, 5.802], [5.023, 4.96, 10.416], [6.901, 1.496, 16.992], [9.815, 1.931, 7.535], [0.899, 1.515, 5.435], [2.772, 9.801, 12.738], [9.45, 4.824, 7.865], [9.256, 0.728, 8.474], [8.181, 7.773, 7.962], [7.981, 8.925, 5.596], [0.019, 6.314, 17.04], [7.069, 4.03, 17.008], [8.751, 1.072, 5.319], [2.377, 8.297, 12.411], [7.547, 8.761, 10.212], [1.042, 2.863, 9.958], [1.705, 1.316, 19.026], [6.979, 9.371, 22.252], [5.21, 8.051, 17.157], [8.729, 6.787, 21.153], [5.226, 1.536, 21.151], [3.573, 5.397, 18.522], [5.226, 6.785, 21.154], [1.762, 4.808, 14.661], [6.98, 5.275, 18.618], [7.233, 9.07, 17.362], [8.712, 2.653, 17.0], [0.101, 3.482, 16.836], [1.725, 0.166, 22.622], [5.369, 7.42, 15.051], [10.482, 5.379, 20.674], [1.667, 6.518, 19.066], [10.478, 9.374, 22.253], [1.726, 6.786, 21.158], [10.474, 0.128, 20.669], [3.389, 1.803, 16.797], [8.724, 1.087, 18.988], [3.475, 0.123, 20.667], [10.478, 4.122, 22.255], [6.978, 2.648, 20.863], [1.725, 2.972, 22.678], [5.289, 6.646, 19.038], [8.643, 7.624, 17.07], [5.618, 3.427, 15.105], [8.645, 6.551, 18.943], [8.729, 8.223, 22.68], [9.528, 8.776, 15.521], [5.226, 0.164, 22.624], [6.823, 0.167, 18.516], [10.478, 7.904, 20.863], [6.741, 6.57, 17.04], [8.819, 3.921, 18.664], [8.725, 0.165, 22.628], [3.501, 0.268, 18.322], [8.728, 1.536, 21.152], [3.478, 9.372, 22.251], [0.107, 0.103, 18.577], [1.727, 8.226, 22.681], [5.182, 1.454, 18.908], [8.583, 6.253, 15.428], [6.979, 0.122, 20.667], [3.476, 7.898, 20.866], [4.018, 9.738, 16.416], [5.086, 9.443, 18.667], [1.546, 7.711, 15.43], [5.272, 2.891, 17.084], [10.477, 2.656, 20.86], [2.089, 3.428, 16.295], [9.842, 0.758, 16.752], [6.978, 7.898, 20.864], [8.724, 5.414, 22.625], [1.494, 7.765, 17.419], [10.098, 8.727, 18.098], [1.933, 9.508, 18.25], [5.227, 2.972, 22.677], [3.474, 5.371, 20.671], [0.076, 4.944, 18.534], [5.221, 4.106, 18.727], [6.975, 5.372, 20.669], [3.476, 2.649, 20.864], [5.225, 5.413, 22.627], [3.476, 4.12, 22.255], [8.729, 2.973, 22.68], [1.724, 1.538, 21.149], [3.79, 4.424, 16.676], [5.228, 8.223, 22.678], [6.978, 4.12, 22.253], [1.727, 5.415, 22.634], [1.931, 4.121, 18.337], [6.788, 5.101, 14.998], [3.679, 4.185, 12.612], [8.452, 3.296, 15.009], [0.086, 6.598, 14.584], [1.057, 10.496, 15.032], [9.671, 2.321, 12.115], [3.142, 0.317, 14.656], [7.876, 2.125, 13.332], [5.557, 5.994, 12.901], [8.906, 0.596, 14.37], [3.444, 7.067, 17.315]]}, "structure_after_r2SCAN": {"cell_angstrom": [10.5, 10.5, 28.0], "elements": "Si O Si Si Si O O O O Si O O Si O O O O O Si O O Si O O Si Si O Si O Si O O O O Si O O Si O Si O O O Si Si O Si Si Si O Si O O O Si O O O O O O O O Si O O O O O Si O O O Hf Hf Hf Hf Hf Hf O Hf O Hf O O O O O Hf Hf O O O O Hf O O O Hf O O O O O Hf O O O O Hf Hf Hf Hf O O O O O O O O Hf O Hf O O O Hf O O O O Hf O O O O Hf O Hf O O Hf O O Ce O O Ce O O Ce Ce O O O", "tags": "111101100011101111100011001001100010010001111001001111000110010000110111121221211111212122211222211112121211212212112211112112211122112222221222111111111111", "positions_angstrom": [[9.828, 7.953, 11.834], [7.147, 0.221, 12.007], [5.548, 10.318, 12.256], [2.722, 7.954, 9.354], [8.864, 7.868, 6.478], [2.351, 2.644, 14.207], [1.052, 4.18, 12.195], [5.533, 2.681, 6.815], [7.373, 4.471, 6.175], [2.384, 2.802, 9.03], [3.273, 7.419, 13.27], [9.395, 4.222, 10.412], [5.128, 4.733, 11.993], [10.433, 10.126, 8.706], [3.263, 9.459, 9.244], [8.614, 0.852, 9.961], [9.749, 7.481, 10.263], [3.259, 1.665, 9.79], [8.279, 7.498, 9.536], [9.747, 3.645, 5.526], [7.304, 3.575, 8.619], [9.928, 2.061, 5.906], [6.397, 3.812, 12.387], [5.073, 0.753, 13.458], [4.35, 5.27, 8.935], [6.373, 3.944, 7.325], [9.429, 9.531, 11.789], [0.784, 9.171, 7.694], [3.167, 4.187, 8.816], [2.24, 4.014, 13.311], [2.378, 7.753, 10.89], [6.188, 0.344, 5.796], [8.029, 0.079, 7.642], [1.421, 7.861, 8.379], [0.063, 3.361, 11.162], [2.064, 2.247, 7.567], [4.922, 0.519, 8.149], [9.903, 10.524, 15.225], [10.311, 8.581, 6.557], [8.949, 4.845, 6.308], [3.718, 6.763, 9.014], [0.76, 8.015, 12.651], [9.08, 6.924, 12.79], [8.471, 4.625, 9.174], [4.089, 0.312, 9.502], [1.906, 10.106, 7.01], [2.13, 1.106, 6.434], [8.195, 10.1, 10.927], [5.07, 1.144, 6.649], [5.334, 5.141, 7.666], [4.875, 7.521, 13.456], [5.467, 8.735, 12.57], [5.01, 0.1, 10.777], [7.697, 5.988, 9.651], [7.746, 10.481, 6.036], [3.649, 1.097, 5.85], [9.071, 6.394, 5.802], [5.046, 4.991, 10.391], [6.832, 1.701, 16.833], [9.815, 1.931, 7.535], [0.899, 1.515, 5.435], [2.713, 9.892, 12.626], [9.45, 4.824, 7.865], [9.256, 0.728, 8.474], [8.181, 7.773, 7.962], [7.981, 8.925, 5.596], [-0.026, 6.554, 16.918], [7.007, 4.22, 16.908], [8.751, 1.072, 5.319], [2.328, 8.374, 12.364], [7.517, 8.791, 10.204], [1.035, 2.895, 9.935], [1.633, 1.582, 18.866], [6.908, 9.669, 22.103], [5.164, 8.266, 17.077], [8.658, 7.085, 21.004], [5.156, 1.833, 21.002], [3.507, 5.645, 18.39], [5.156, 7.082, 21.006], [1.747, 4.951, 14.58], [6.931, 5.506, 18.49], [7.165, 9.289, 17.251], [8.653, 2.876, 16.912], [0.028, 3.715, 16.727], [1.655, 0.464, 22.473], [5.342, 7.577, 14.981], [10.411, 5.676, 20.525], [1.601, 6.779, 18.924], [10.407, 9.672, 22.104], [1.656, 7.083, 21.009], [10.404, 0.426, 20.52], [3.333, 1.994, 16.676], [8.657, 1.38, 18.819], [3.405, 0.421, 20.518], [10.407, 4.419, 22.106], [6.908, 2.946, 20.714], [1.654, 3.27, 22.53], [5.222, 6.925, 18.891], [8.58, 7.854, 16.943], [5.538, 3.644, 15.007], [8.593, 6.812, 18.81], [8.658, 8.52, 22.531], [9.458, 8.959, 15.396], [5.156, 0.462, 22.475], [6.761, 0.406, 18.371], [10.408, 8.202, 20.714], [6.687, 6.775, 16.92], [8.751, 4.188, 18.552], [8.655, 0.462, 22.479], [3.43, 0.505, 18.213], [8.658, 1.834, 21.004], [3.407, 9.669, 22.102], [0.045, 0.339, 18.445], [1.657, 8.523, 22.532], [5.125, 1.718, 18.762], [8.541, 6.431, 15.354], [6.909, 0.419, 20.518], [3.406, 8.195, 20.717], [3.94, 9.934, 16.304], [5.024, 9.704, 18.554], [1.478, 7.913, 15.299], [5.213, 3.116, 16.989], [10.406, 2.954, 20.711], [2.034, 3.602, 16.234], [9.787, 0.97, 16.61], [6.908, 8.196, 20.715], [8.654, 5.712, 22.476], [1.441, 8.016, 17.278], [10.039, 8.974, 17.955], [1.864, 9.76, 18.12], [5.157, 3.27, 22.528], [3.403, 5.669, 20.522], [0.01, 5.205, 18.42], [5.16, 4.372, 18.614], [6.904, 5.67, 20.52], [3.406, 2.946, 20.715], [5.155, 5.711, 22.478], [3.405, 4.418, 22.106], [8.658, 3.27, 22.532], [1.654, 1.835, 21.0], [3.716, 4.621, 16.578], [5.157, 8.521, 22.529], [6.907, 4.418, 22.104], [1.657, 5.713, 22.485], [1.861, 4.37, 18.227], [6.746, 5.302, 14.904], [3.647, 4.297, 12.545], [8.388, 3.487, 14.896], [0.057, 6.669, 14.516], [0.983, 10.67, 14.888], [9.707, 2.356, 12.078], [3.085, 0.455, 14.54], [7.856, 2.266, 13.233], [5.496, 6.125, 12.839], [8.819, 0.728, 14.26], [3.381, 7.296, 17.179]]}, "run_times": ["melt and quench of 2 cells with the learned potential PET-MAD, 64 runs (156 atoms): 2,606 to 5,207 s each on 4 vCPUs (AMD EPYC, Intel Xeon).", "r²SCAN relaxation, 128 runs (156 atoms): 310 to 4,120 s each on 16 vCPUs (AMD EPYC, Intel Xeon).", "HSE06 single point, 4 runs (156 atoms): 414 to 1,351 s each on 16 vCPUs (AMD EPYC)."]}